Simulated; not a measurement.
{"formula": "Na3CoMn3S8", "space_group": "R-3m", "property": "Bader charges", "method": {"name": "r²SCAN, with Bader's analysis of the density", "program": "our DFT code", "known_error": "In our tests on over 100 crystals, our DFT code's and VASP's mean charges of an element differed by 0.01 e in the median, and by about 0.3 e at most, in perchlorates, where our DFT code's match a calculation with all the electrons."}, "notes": ["Sites are numbered by element in the order of the structure's list, and are given only where an element's atoms differ by 0.05 e or more.", "A Bader charge is not an oxidation state: in a salt it's usually smaller, and in an alloy it also counts how the atoms share the space.", "Our own script averages the atoms' charges, and gives any maximum of the density on a bond between two like atoms of a non-metal or metalloid to those atoms.", "Electrons between the atoms, as in an electride, count as an atom's unless the density has a maximum there.", "The remaining notes are on the crystal's structure and ground state.", "Without a U, r²SCAN can turn an insulating sulfide or selenide with moments into a metal, as r²SCAN did GaV₄S₈ in our tests, though most such metals had no gap in HSE06 either.", "r²SCAN can give a metal moments that are too large, or that the real one lacks, and can choose the wrong order."], "caution": "The crystal's structure or ground state is in some doubt; see the notes after the results.", "structure": {"cell": {"a": 6.967, "c": 19.944}, "sites": [["Na", "9d", 0.5, 0, 0.5], ["Co", "3a", 0, 0, 0], ["Mn", "9e", 0.5, 0, 0], ["S", "6c", 0, 0, 0.2659], ["S", "18h", 0.1594, 0.8406, 0.0636]], "relaxed_in": "r²SCAN", "starting_structure": "a calculated one from the Alexandria database"}, "values": {"mean_charges_e": {"Na": 0.85, "Co": 0.86, "Mn": 1.36, "S": -0.94}, "charges_of_unlike_sites_e": {"S1": -1.05, "S2": -0.9}, "mean_basin_volumes_Å3": {"Na": 9.3, "Co": 9.3, "Mn": 9.7, "S": 26.5}}, "ground_state": {"method": "r²SCAN", "program": "our DFT code", "energy_above_hull_meV_per_atom": 41, "magnetic_order": "ferrimagnetic"}, "notes_on_the_results": {"notes": ["The remaining notes are on the crystal's structure and ground state.", "In its magnetic order, a distortion strains the crystal by up to 0.8% and shifts atoms by up to 0.04 Å, which is averaged out in the structure that is given."]}, "run_times": {"this_property": ["Our DFT code, r²SCAN single point with Bader charges (15 atoms, 400 k-points, spin-polarised): 1.9 min on 16 vCPUs (Intel Xeon)."]}}